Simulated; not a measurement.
{"formula": "LiTi2CoIr2Al2", "space_group": "P-4m2", "property": "Bader charges", "method": {"name": "r²SCAN, with Bader's analysis of the density", "program": "our DFT code", "known_error": "In our tests on over 100 crystals, our DFT code's and VASP's mean charges of an element differed by 0.01 e in the median, and by about 0.3 e at most, in perchlorates, where our DFT code's match a calculation with all the electrons."}, "notes": ["Sites are numbered by element in the order of the structure's list, and are given only where an element's atoms differ by 0.05 e or more.", "A Bader charge is not an oxidation state: in a salt it's usually smaller, and in an alloy it also counts how the atoms share the space.", "Our own script averages the atoms' charges, and gives any maximum of the density on a bond between two like atoms of a non-metal or metalloid to those atoms.", "Electrons between the atoms, as in an electride, count as an atom's unless the density has a maximum there.", "The values leave out spin–orbit coupling.", "The remaining notes are on the crystal's structure and ground state.", "r²SCAN puts the magnetic metals Cr, Fe and Co too low in energy beside many of their compounds, so one that has been made can seem unstable, most of all where that element is among its competing phases.", "r²SCAN can give a metal moments that are too large, or that the real one lacks, and can choose the wrong order."], "structure": {"cell": {"a": 4.26, "c": 6.046}, "sites": [["Li", "1a", 0, 0, 0], ["Ti", "2g", 0, 0.5, 0.2527], ["Co", "1c", 0.5, 0.5, 0.5], ["Ir", "1b", 0.5, 0.5, 0], ["Ir", "1d", 0, 0, 0.5], ["Al", "2g", 0, 0.5, 0.7481]], "relaxed_in": "r²SCAN", "starting_structure": "a calculated one from the Open Quantum Materials Database"}, "values": {"mean_charges_e": {"Li": 0.82, "Ti": 1.45, "Co": -0.53, "Ir": -3.37, "Al": 1.78}, "charges_of_unlike_sites_e": {"Ir1": -3.47, "Ir2": -3.26}, "mean_basin_volumes_Å3": {"Li": 3.0, "Ti": 9.7, "Co": 14.1, "Ir": 29.9, "Al": 6.8}}, "ground_state": {"method": "r²SCAN", "program": "our DFT code", "energy_above_hull_meV_per_atom": 6, "magnetic_order": "antiferromagnetic"}, "run_times": {"this_property": ["Our DFT code, r²SCAN single point with Bader charges (16 atoms, 384 k-points, spin-polarised): 43 s on 16 vCPUs (AMD EPYC)."]}}